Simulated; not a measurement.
{"formula": "TlMn2In2Cl7", "space_group": "C2/m", "property": "effective masses", "method": {"name": "r²SCAN+U+rVV10 without spin–orbit coupling or phonons, as the bare bands' conductivity masses, averaged over each edge's carriers at 300 K", "program": "The DFT code and BoltzTraP2 26.3.1", "known_error": "We have no test on magnets, whose masses depend strongly on the functional and the U."}, "notes": ["A carrier's mass is the harmonic mean over directions.", "The distance to the next band is the least at one k-point, among the states within 0.1 eV of the edge.", "Spin–orbit coupling on its heavy atoms can change the masses markedly.", "The moments are held in their order, which a real crystal may have lost at 300 K. Another order, even of nearly the same energy, can halve or double a heavy mass.", "Values are capped at 50 mₑ. A heavier mass is only rough, and the interpolation's noise can make it far too light.", "These masses can depend strongly on the U, and with the same U two codes differed by a quarter in one of our tests. Real carriers in such a crystal may hop as small polarons, which are left out.", "The remaining notes are on the crystal's structure and ground state.", "In our tests on five chlorides and bromides, the gap in r²SCAN with a U was up to 1.5 eV too narrow.", "With spin–orbit coupling a gap in r²SCAN+U+rVV10 is usually too narrow, so it needn't be nearer the real one than the gap without.", "r²SCAN+U+rVV10 can choose the wrong magnetic order, or give one to a crystal that really has none."], "values": {"electron_mass_mₑ": 0.63, "electron_masses_by_direction_mₑ": {"at 4° from a": 0.4, "along b": 0.55, "at 4° from the normal to the ab plane": 2.6}, "electron_density_of_states_mass_mₑ": 1.1, "effective_density_of_conduction_states_at_300_K_per_cm3": 3e+19, "distance_to_the_next_conduction_band_of_its_spin_eV": 0.01, "hole_mass_mₑ": 2.1, "hole_masses_by_direction_mₑ": {"along a": 1.3, "along b": 1.5, "normal to the ab plane": "over 50"}, "hole_density_of_states_mass_mₑ": 2.6, "effective_density_of_valence_states_at_300_K_per_cm3": 1.1e+20, "distance_to_the_next_valence_band_of_its_spin_eV": 0.07}, "structure": {"cell": {"a": 7.075, "b": 7.049, "c": 13.051, "beta": 101.67}, "sites": [["Tl", "2a", 0, 0, 0], ["Mn", "4i", 0.4229, 0, 0.8021], ["In", "4i", 0.1902, 0, 0.3687], ["Cl", "2b", 0, 0.5, 0], ["Cl", "4i", 0.3711, 0, 0.6086], ["Cl", "8j", 0.181, 0.2521, 0.8091]], "relaxed_in": "r²SCAN+U+rVV10 (U = 1.7 eV on Mn)", "starting_structure": "a calculated one from the Alexandria database"}, "ground_state": {"method": "r²SCAN+U+rVV10", "program": "dft", "energy_above_hull_meV_per_atom": 30, "magnetic_order": "antiferromagnetic"}, "notes_on_the_results": {"notes": ["Holes: 1.28 mₑ along a, 1.50 along b and 77 normal to the ab plane, with a harmonic mean of 2.06. Their density-of-states mass, with all bands and valleys, is 2.65 mₑ. At the edge's own wavevector, the next band of its spin lies 0.10 eV lower. Among the states within 0.1 eV of the edge, that vertical distance falls to about 0.07 eV.", "The magnetic cell is twice as large as the crystal's primitive cell. That folds the bands, so the next band can be the same one, brought from another wavevector."]}, "run_times": {"this_property": ["r²SCAN+U+rVV10 single point with band energies, 7 runs (24 atoms, 72 k-points, spin-polarised): from 29 s (bands at 1 k-point) to 2.7 min (bands at 320 k-points) on 16 vCPUs, summing to 12 min.", "BoltzTraP2, band interpolation and Boltzmann transport (24 atoms, 16 bands, 646 irreducible k-points): 17 s on 4 vCPUs (AMD EPYC).", "Together these used 3.3 vCPU-hours."]}}